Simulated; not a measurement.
{"property": "capture of carriers at a defect's level", "host": "α-Al₂O₃", "formula": "Al2O3", "space_group": "R-3c", "defect": "Cr on a site of Al", "symbol": "Cr_Al", "level": "(0/-1)", "series": ["Capture at the levels of Cr_Al in α-Al₂O₃", "Capture at the (0/-1) level of Cr_Al in α-Al₂O₃, alone and with a neighbouring defect", "Capture at the (0/-1) level of defects on a site of Al in α-Al₂O₃", "Capture at the (0/-1) level of Cr on a cation's site, in several hosts"], "method": "Every value is calculated by DFT, and not measured, in our plane-wave PAW DFT code. Each is under its method's name: the screened hybrid HSE06; DD-r²SCAN, which is r²SCAN with a share of 1/ε∞ = 0.322 of unscreened exact exchange; the middle-range hybrid HISS; or plain r²SCAN, whose gap is too narrow. The cell has 190 sites, on r²SCAN's lattice, with one mean-value k-point and smooth cutoffs centred on 510 eV (HSE06 and HISS) and 540 eV (DD-r²SCAN and r²SCAN). Each charge's start came from a search of many sites, shapes and spins in r²SCAN and HSE06. HSE06 relaxed those starts. To find two states that a downhill path joins, one charge's structure is then given the other charge and relaxed. Each method relaxed both states at those spins, and followed each along the line through the minima, with closed shells kept unpolarised. Lower electronic states were searched for at both minima's structures, and not at the other points. The points take a looser SCF tolerance than the default, which moved a test's energy by under 0.2 meV. Where the carrier leaves its orbital on the defect, the difference of the two curves is extended as a straight line. Levels have Kumagai and Oba's correction (Phys. Rev. B 89, 195205), and count from that method's own band edges. The ions beyond the cell are added, as a second vibration that a point charge displaces, to the relaxation energies, Huang–Rhys factors, light, barriers and cross-sections. Cross-sections follow Alkauskas, Yan and Van de Walle (Phys. Rev. B 90, 075202), on each method's anharmonic curves. All take HSE06's electron–phonon coupling with the bands within 26 meV of the edge, uncorrected for the cell's charge, and a point charge's Sommerfeld factor at HSE06's harmonic mean mass. That analysis is by our own code. There is no spin–orbit coupling, dispersion term, vibrational entropy or narrowing of the gap by vibrations.", "lab_check": {"result": "This kind missed most of the marks that were set before it was compared with measurements. Only its levels passed. The figures are HSE06's, mostly for Si, Ge and GaN, and no gate oxide or silicon nitride was checked.", "levels": "Passed in HSE06 and DD-r²SCAN, and missed in the other two. 55 of 57 were found, and missed by 0.13 eV on average (10% of the gap), and by up to 0.67. DD-r²SCAN's missed by 0.13, HISS's by 0.18 and r²SCAN's by 0.28. Differences within a host missed by 0.14 eV, which is 90% of their mean size, though those over 0.2 eV had the right sign in 93% of pairs. The only three in oxides (Ga₂O₃ and ZnO) were all about 0.4 eV too shallow (34 to 71% of their depth). HSE06's gaps of GaN and AlN are 8% too narrow, and the other hybrids' 5 to 16% too wide. Oxides' gaps may be further off.", "relaxation_energies": "Missed. 20 were too large by 0.17 eV on average (53% of the measured mean), as an offset and not a factor, and the other hybrids' were larger still. In GaN about 0.07 eV of that comes from how the measured ones are defined. Changes within a host were good to 28%, and those over 0.1 eV had the right sign in 96% of pairs. Ten phonon energies were 37% too low, largely as they leave out the ions beyond the cell.", "light": "Missed. All 16 energies were too low, by 0.45 eV on average (17%; DD-r²SCAN's missed by 12% and HISS's by 11%) and by up to 1.3 in ZnO, though changes over 0.2 eV within a host all had the right sign. Ten widths in GaN were within 11% on average, but their order was unreliable.", "cross_sections": "Missed badly. 30 of 44 got a value. The 16 that release under three times their relaxation energy were off by a median factor of 10, and by up to 10⁵. The other 14 were off by a median factor of about 6,000, and by up to 10¹⁰ or more, nearly all too low, as were all 7 at attractive centres.", "barriers": "Missed. The cross-sections' own had a value for only 11, which missed by 0.02 eV on average, or as much as their size. Of the 16 classical barriers on the curves, 8 were under 0.1 eV, and the rest were 0.12 to 2.3 eV. So a high barrier or a small cross-section here doesn't show that the real capture is slow."}, "known_error": "A random sample, of 69 levels of 25 defects, was repeated in HSE06 in a cell about twice as large, at one k-point. In gaps over 2 eV the levels moved by 0.3% of the gap on average, the relaxation energies by 1.5% of their mean and the barriers by 5% of theirs. In narrower gaps those were 1.3%, 7% and 27%, the last mostly in a few cases. Cross-sections typically moved under twofold, but at worst by over 10⁵ (in Ge). By the later, fuller set of those repeats, about one in nine distances between the minima, and one in seven Huang–Rhys factors, moved by 10% or more. Searching 26 crossings in all coordinates changed their barriers by about 20% of their mean, and lowered 5 by over 0.1 eV. In a small cell, VASP's HSE06 repeated 172 sums of the two relaxation energies to 0.3% of their mean in the wider gaps, and to 0.5% in the narrower. In one more it ended in another electronic state, and was 55% higher. A barrier that rests on an extended curve is rough. Searching 47 defects again, with three times the random moves, found a state that was over 0.1 eV lower at 5 of their 154 stable charges (3%), all in oxides.", "definitions": "Q is the mass-weighted distance along the straight line from the higher charge's minimum (x = 0) to the lower's (x = 1). A charge's relaxation energy is its energy at the other's structure above its own minimum. Its phonon energy is from the cell's curvature along Q about that minimum, and its Huang–Rhys factor counts the phonons in its relaxation. A barrier on the curves is the least classical energy at which the two states meet, with the carrier at its band's edge. Tunnelling or a crossing off the line can make a real activation energy far lower, and a repulsive centre's field adds to it. Marcus's is (released − λ)²/4λ, for the mean relaxation energy λ, where the two are within twofold. A capture is inverted if it releases more than the final charge's relaxation energy. Light's energies are vertical ones, between the level and that band's edge. They're given where they lie in the gap and both charges keep the carrier on the defect, and don't show that it glows. A width is at half height, for a Gaussian. It takes one vibration along the line for all those in the cell, and so is narrower than they would give wherever soft and stiff ones both take part. A cross-section is for direct capture by many phonons alone, into one final structure, and is the coefficient over √(3kT/m), with the density-of-states mass. It leaves out capture through excited or hydrogen-like states, other vibrations, Auger capture and light, so a real one can be far larger. The carrier is taken to be in its band, though many oxides trap holes by themselves. A host's atom between the sites, with an empty site beside it, has sometimes just swung aside by about 1 Å, with its bonds whole. A small v is a vacancy.", "notes_with_values_in_HSE06_unless_they_name_another_method": ["Some of these results are doubtful; see the notes after them."], "band_gap_eV": {"HSE06": 8.11, "DD-r²SCAN": 10.15, "HISS": 9.45, "r²SCAN": 7.15}, "level_above_valence_band_eV": {"HSE06": 5.94, "DD-r²SCAN": 6.85, "HISS": 6.35, "r²SCAN": 5.5}, "distance_between_the_minima_u½Å": {"HSE06": 1.69, "DD-r²SCAN": 1.68, "HISS": 1.7, "r²SCAN": 1.65}, "longest_move_of_an_atom_Å": {"HSE06": 0.19, "DD-r²SCAN": 0.16, "HISS": 0.19, "r²SCAN": 0.15}, "part_of_each_relaxation_energy_from_ions_beyond_the_cell_eV": 0.39, "states": [{"charge": 0, "net_spin_μB": 3, "structure_in_HSE06": "One Cr lies on a 6-fold site of Al, with 6 O at 1.94 to 1.99 Å.", "relaxation_energy_eV": {"HSE06": 1.63, "DD-r²SCAN": 1.69, "HISS": 1.72, "r²SCAN": 1.54}, "phonon_energy_meV": {"HSE06": 64, "DD-r²SCAN": 66, "HISS": 66, "r²SCAN": 63}, "Huang_Rhys_factor": {"HSE06": 23.0, "DD-r²SCAN": 23.0, "HISS": 24.0, "r²SCAN": 22.0}}, {"charge": -1, "net_spin_μB": 4, "structure_in_HSE06": "One Cr lies on a 6-fold site of Al, with 6 O at 1.98 to 2.23 Å.", "relaxation_energy_eV": {"HSE06": 1.66, "DD-r²SCAN": 1.74, "HISS": 1.74, "r²SCAN": 1.55}, "phonon_energy_meV": {"HSE06": 59, "DD-r²SCAN": 61, "HISS": 61, "r²SCAN": 58}, "Huang_Rhys_factor": {"HSE06": 25.0, "DD-r²SCAN": 26.0, "HISS": 26.0, "r²SCAN": 23.0}}], "electron_capture": {"reaction": "Cr_Al(0) + e⁻ → Cr_Al(-1)", "centre": "neutral", "energy_released_eV": {"HSE06": 2.18, "DD-r²SCAN": 3.3, "HISS": 3.1, "r²SCAN": 1.65}, "barrier_rests_on_an_extended_curve_in": "HSE06, DD-r²SCAN, HISS and r²SCAN", "barrier_on_the_curves_eV": {"HSE06": 0.04, "r²SCAN": 0.0}, "Marcus's_barrier_eV": {"HSE06": 0.04, "DD-r²SCAN": 0.36, "HISS": 0.27, "r²SCAN": 0.0}, "emitted_light_eV": {"HSE06": 0.52, "DD-r²SCAN": 1.56, "HISS": 1.36, "r²SCAN": 0.09}, "its_width_at_0_K_eV": {"DD-r²SCAN": 0.85}, "absorbed_light_that_frees_the_carrier_eV": {"HSE06": 3.8, "DD-r²SCAN": 5.0, "HISS": 4.82, "r²SCAN": 3.19}, "direct_multiphonon_cross_section_at_300_K_cm²": {"HSE06": 4.6e-16, "DD-r²SCAN": 1.7e-18, "HISS": 7.9e-18, "r²SCAN": 1.1e-15}, "its_range_among_the_hybrids_in_decades": 2.4, "in_HSE06": {"coupling_eV_per_u½Å": 0.02, "coupling_taken_at": "Cr_Al(-1)", "Sommerfeld_factor_at_300_K": 1.0, "coefficient_at_300_K_cm³_per_s": 8.6e-09, "cross_section_cm²": {"150 K": 6e-16, "450 K": 4.1e-16}, "its_activation_energy_near_300_K_eV": -0.01}}, "hole_capture": {"reaction": "Cr_Al(-1) + h⁺ → Cr_Al(0)", "centre": "attractive", "energy_released_eV": {"HSE06": 5.94, "DD-r²SCAN": 6.85, "HISS": 6.35, "r²SCAN": 5.5}, "barrier_on_the_curves_eV": {"HSE06": "over 2.5", "DD-r²SCAN": "over 2.5", "HISS": "over 2.5", "r²SCAN": "over 2.5"}, "Marcus's_barrier_eV": {"HSE06": "over 2.5", "DD-r²SCAN": "over 2.5", "HISS": "over 2.5", "r²SCAN": "over 2.5"}, "emitted_light_eV": {"HSE06": 4.31, "DD-r²SCAN": 5.15, "HISS": 4.62, "r²SCAN": 3.96}, "its_width_at_0_K_eV": {"HSE06": 0.78, "DD-r²SCAN": 0.81, "HISS": 0.81, "r²SCAN": 0.76}, "absorbed_light_that_frees_the_carrier_eV": {"HSE06": 7.6, "DD-r²SCAN": 8.59, "HISS": 8.09, "r²SCAN": 7.06}, "doubts_on_the_cross_section": "In HSE06 the capture releases over three times its relaxation energy, where one vibration gives far too little, and other routes usually take over. The coupling along the line is very weak, as it is where symmetry forbids it, so other vibrations, or a band just past the edge, may carry the capture. An attractive centre often captures much faster through its hydrogen-like states.", "direct_multiphonon_cross_section_at_300_K_cm²": {"HSE06": "under 1e-24", "DD-r²SCAN": "under 1e-24", "HISS": "under 1e-24", "r²SCAN": "under 1e-24"}, "in_HSE06": {"coupling_eV_per_u½Å": 0.0025, "coupling_taken_at": "Cr_Al(-1)", "Sommerfeld_factor_at_300_K": 15.0}}, "agreement_between_methods": {"the_level_lies": {"in the gap's upper half": "HSE06, DD-r²SCAN, HISS and r²SCAN"}, "the_lower_barrier_on_the_curves_is": {"the electron's": "HSE06, DD-r²SCAN, HISS and r²SCAN"}, "the_electron's_capture_is": {"inverted": "HSE06, DD-r²SCAN, HISS and r²SCAN"}, "the_hole's_capture_is": {"inverted": "HSE06, DD-r²SCAN, HISS and r²SCAN"}, "range_of_λ_among_the_hybrids_as_percent_of_its_mean": 5}, "atoms_in_HSE06": {"orbital_that_takes_the_carrier": "By Löwdin's projections at x = 0.5 and one k-point, which can make like atoms differ, it has 72% on Cr1 (mostly d), 9% on O3 (mostly p) and 8% on O6 (mostly p), and 0% on the half of the atoms that is furthest from the defect.", "bonds_and_near_distances_that_change_most_Å_from_0_to_-1": ["O6–Cr1 1.985 → 2.229", "O3–Cr1 1.940 → 2.068", "O4–Cr1 1.985 → 2.097", "O5–Cr1 1.985 → 2.090", "O3–Al2 1.934 → 1.844", "Al1–O6 1.989 → 1.912"], "columns": "atom | place at x = 0, in Å from the defect's middle | move to x = 1, in Å | moments at x = 0 and 1, in μB | Bader charges likewise", "nearest_atoms": ["Cr1 | 0.00 0.00 0.00 | 0.00 -0.01 0.12 | 2.71 3.50 | 1.90 1.48", "O1 | -0.76 1.54 0.90 | -0.02 0.09 0.02 | 0.04 0.05 | -1.61 -1.66", "O2 | 1.72 -0.12 0.90 | 0.09 0.00 0.03 | 0.04 0.05 | -1.61 -1.66", "O3 | -0.96 -1.43 0.90 | -0.11 -0.15 0.03 | 0.04 0.08 | -1.61 -1.69", "O4 | 0.76 -1.28 -1.32 | 0.03 -0.01 -0.03 | 0.02 0.03 | -1.62 -1.67", "O5 | -1.49 -0.01 -1.32 | -0.02 0.00 -0.01 | 0.02 0.03 | -1.62 -1.67", "O6 | 0.73 1.29 -1.32 | 0.02 0.10 -0.14 | 0.02 0.07 | -1.62 -1.70", "Al1 | 0.00 0.00 -2.64 | 0.01 0.02 0.07 | 0.01 0.02 | 2.59 2.59", "Al2 | -2.38 -1.38 2.21 | -0.01 -0.04 0.00 | 0.00 0.01 | 2.59 2.59"]}, "curves_in_HSE06": {"columns": "x | Q in u½Å | the cell's energy in eV above its own minimum, of Cr_Al(0) | of Cr_Al(-1). Brackets mark a point that the curve leaves out, as one charge's electrons are changing their state there or before it, and a dash one that wasn't obtained.", "points": ["-1.26 | -2.12 | 2.623 | –", "-0.95 | -1.59 | 1.419 | –", "-0.64 | -1.08 | 0.617 | –", "-0.33 | -0.55 | 0.153 | (2.086)", "0.00 | 0.00 | 0.000 | 1.263", "0.25 | 0.42 | 0.084 | 0.704", "0.50 | 0.84 | 0.326 | 0.307", "0.75 | 1.26 | 0.713 | 0.075", "1.00 | 1.69 | 1.232 | 0.000", "1.34 | 2.26 | 2.129 | 0.133", "1.72 | 2.90 | 3.389 | 0.590", "2.12 | 3.58 | 4.952 | 1.389", "2.56 | 4.31 | 6.877 | 2.588"]}, "host_crystal": {"primitive_cell_Å": ["-4.7596 0.0000 0.0000", "2.3798 -4.1219 0.0000", "-2.3798 1.3740 4.3321"], "supercell_matrix": [[-2, -3, -1], [0, 2, -1], [3, 0, -1]], "nearest_image_Å": 12.7, "means_over_directions_in_r²SCAN": {"optical_permittivity": 3.1, "static_permittivity": 10.1, "mean_longitudinal_optical_phonon_meV": 108}, "masses_of_one_band_and_valley_in_HSE06": {"electron": {"density_of_states": 0.38, "harmonic_mean": 0.38}, "hole": {"density_of_states": 2.1, "harmonic_mean": 0.9}}}, "notes_on_the_results": {"notes_with_values_in_HSE06_unless_they_name_another_method": ["In HISS the carrier changes its orbital on the defect between the minima. The curves keep to one orbital, so barriers beyond that change are less sure."]}, "run_times": ["HSE06 relaxation and search for lower electronic states in our DFT code, 3 runs (190 atoms): 20 to 42 s each on one H200.", "HSE06 in our DFT code: both charges' relaxations, the points of both curves, and the searches for lower electronic states (190 atoms): 214 s on one H200.", "HSE06 relaxation of the perfect supercell, and band edges in the primitive cell, in our DFT code (190 atoms): 22 s on one H200.", "HSE06 electron–phonon couplings with the band edges in our DFT code (190 atoms): 72 s on one H200.", "DD-r²SCAN in our DFT code: both charges' relaxations, the points of both curves, and the searches for lower electronic states (190 atoms): 270 s on one H200.", "DD-r²SCAN relaxation of the perfect supercell, and band edges in the primitive cell, in our DFT code (190 atoms): 14 s on one H200.", "HISS in our DFT code: both charges' relaxations, the points of both curves, and the searches for lower electronic states (190 atoms): 384 s on one H200.", "HISS relaxation of the perfect supercell, and band edges in the primitive cell, in our DFT code (190 atoms): 28 s on one H200.", "r²SCAN in our DFT code: both charges' relaxations, the points of both curves, and the searches for lower electronic states (190 atoms): 747 s on 32 vCPUs (AMD EPYC).", "r²SCAN relaxation of the perfect supercell, and band edges in the primitive cell, in our DFT code (190 atoms): 12 s on 32 vCPUs (AMD EPYC)."]}